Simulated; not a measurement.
{"formula": "KBiF6", "space_group": "Ia-3", "property": "phonon spectrum", "method": {"name": "harmonic phonons by finite displacements in r²SCAN", "program": "Our DFT code for the forces and phonopy 4.13 for the interpolation, with our own scripts for the force constants and sums", "known_error": "In our tests of r²SCAN, 11 of 136 crystals with a measured structure had an imaginary mode, and in 7 crystals whose lowest mode was at 20i to 73i cm⁻¹, VASP's lay within 9 cm⁻¹ of it."}, "notes": ["The force constants are from frozen waves at 3 distinct wavevectors, on a superlattice that is at least 17 Å across.", "The LO–TO splitting is from Born charges and ε∞ found by perturbation theory in our DFT code with r²SCAN.", "The optical frequencies at Γ are without the shift of the longitudinal modes.", "The zone's boundary is listed only where a wave doubles the cell.", "The dispersion's lines are in the reciprocal axes of the conventional cell, and run from Γ up to the wave that doubles the primitive cell. A point with * is interpolated, which is least sure for the lowest branches, and can make a real mode imaginary. At ζ = 0 the longitudinal modes have their shift for that direction. Only the lowest and the highest modes are listed, and … stands for the rest.", "A negative frequency is an imaginary one.", "The vibrations are calculated without spin–orbit coupling, which can shift them with such heavy atoms.", "The remaining notes are on the crystal's structure and ground state.", "The gap of a halide in r²SCAN is typically 25 to 35% too narrow, by our tests."], "caution": "Some of these results are doubtful; see the notes after them.", "values": {"has_imaginary_modes": true, "most_imaginary_frequency_cm-1": -27, "most_imaginary_at": "Γ", "highest_frequency_cm-1": 589, "optical_frequencies_at_gamma_cm-1": [-27, -27, -27, 34, 34, 37, 37, 37, 44, 50, 59, 59, 59, 68, 68, 68, 76, 76, 77, 77, 77, 79, 79, 79, 89, 117, 117, 117, 124, 124, 124, 134, 134, 134, 134, 134, 149, 152, 152, 152, 161, 161, 161, 164, 164, 186, 186, 186, 201, 201, 201, 204, 204, 204, 220, 220, 220, 222, 226, 226, 226, 231, 231, 234, 234, 241, 241, 241, 245, 510, 510, 510, 516, 516, 534, 534, 534, 544, 544, 544, 551, 551, 551, 561, 561, 561, 561, 562, 562, 562, 563, 563, 563], "highest_longitudinal_frequency_at_gamma_cm-1": 589, "frequencies_at_zone_boundary_cm-1": {"N": [-10, -10, 20, 20, 24, 24, 35, 35, 45, 45, 50, 50, 51, 51, 58, 58, 64, 64, 66, 66, 71, 71, 77, 77, 81, 81, 82, 82, 124, 124, 129, 129, 132, 132, 139, 139, 142, 142, 143, 143, 149, 149, 154, 154, 157, 157, 159, 159, 188, 188, 195, 195, 199, 199, 206, 206, 218, 218, 221, 221, 226, 226, 229, 229, 231, 231, 232, 232, 239, 239, 243, 243, 512, 512, 513, 513, 520, 520, 523, 523, 548, 548, 552, 552, 554, 554, 558, 558, 561, 561, 562, 562, 569, 569, 580, 580], "H": [-3, 25, 36, 36, 36, 36, 36, 36, 50, 50, 51, 51, 54, 54, 54, 59, 59, 59, 62, 62, 62, 70, 73, 73, 73, 91, 91, 91, 124, 135, 135, 135, 139, 139, 140, 140, 146, 146, 146, 149, 149, 149, 151, 151, 151, 154, 154, 154, 183, 183, 194, 194, 194, 200, 200, 213, 219, 219, 219, 220, 224, 224, 224, 229, 229, 229, 235, 235, 235, 240, 240, 240, 509, 509, 509, 513, 513, 524, 524, 524, 546, 546, 549, 549, 549, 555, 555, 555, 559, 561, 562, 562, 562, 586, 586, 586]}, "dispersion_cm-1": {"(ζ, 0, 0)": {"ζ = 0": [-27, -27, -11, 0, 0, 0, 34, 34, 37, 37, 38, 44, 49, 59, 59, 59, 68, 68, 68, 76, 76, 77, 77, 79, 79, 79, 83, 89, "…", 561, 562, 562, 562, 563, 563, 589], "ζ = 1/2*": [-14, 12, 20, 22, 24, 31, 39, 40, 42, 43, 43, 44, 47, 53, 57, "…", 562, 562, 562, 576, 576, 588], "ζ = 1": [-3, 25, 36, 36, 36, 36, 36, 36, 50, 50, 51, 51, 54, 54, 54, 59, 59, 59, 62, 62, 62, 70, 73, 73, 73, 91, 91, 91, 124, 135, 135, 135, 139, 139, "…", 555, 555, 555, 559, 561, 562, 562, 562, 586, 586, 586]}, "(ζ, ζ, 0)": {"ζ = 0": [-27, -27, -11, 0, 0, 0, 34, 34, 37, 37, 38, 44, 49, 59, 59, 59, 68, 68, 68, 76, 76, 77, 77, 79, 79, 79, 83, 89, "…", 561, 562, 562, 562, 563, 563, 589], "ζ = 1/4*": [-21, -20, 9, 13, 16, 25, 33, 39, 40, 40, 42, 45, 46, 57, 58, "…", 562, 562, 566, 566, 570, 587], "ζ = 1/2": [-10, -10, 20, 20, 24, 24, 35, 35, 45, 45, 50, 50, 51, 51, 58, 58, 64, 64, 66, 66, 71, 71, 77, 77, 81, 81, 82, 82, 124, 124, "…", 558, 558, 561, 561, 562, 562, 569, 569, 580, 580]}, "(ζ, ζ, ζ)": {"ζ = 0": [-27, -27, -11, 0, 0, 0, 34, 34, 37, 37, 38, 44, 49, 59, 59, 59, 68, 68, 68, 76, 76, 77, 77, 79, 79, 79, 83, 89, "…", 561, 562, 562, 562, 563, 563, 589], "ζ = 1/2*": [16, 16, 16, 16, 30, 30, 30, 30, 40, 40, 40, 40, 63, 63, 63, 63, 64, 64, 64, 64, 72, 72, 72, 72, 82, 82, 82, 82, 127, 127, 127, 127, 135, 135, 135, 135, 141, 141, 141, 141, 154, 154, 154, 154, 156, 156, 156, 156, 192, 192, 192, 192, 202, 202, 202, 202, 220, 220, 220, 220, "…", 517, 517, 517, 517, 552, 552, 552, 552, 556, 556, 556, 556, 561, 561, 561, 561, 573, 573, 573, 573], "ζ = 1": [-3, 25, 36, 36, 36, 36, 36, 36, 50, 50, 51, 51, 54, 54, 54, 59, 59, 59, 62, 62, 62, 70, 73, 73, 73, 91, 91, 91, 124, 135, 135, 135, 139, 139, "…", 555, 555, 555, 559, 561, 562, 562, 562, 586, 586, 586]}}, "density_of_states": {"bin_width_cm-1": 40, "percent_of_modes": [8, 17, 4, 20, 6, 17, 3, 0, 0, 0, 0, 0, 5, 11, 8], "percent_imaginary": 1.2}, "mean_frequency_cm-1": null, "zero_point_energy_meV_per_atom": null, "vibrational_entropy_J_per_K_mol_atoms": null, "isochoric_heat_capacity_J_per_K_mol_atoms": null}, "structure": {"cell": {"a": 10.32}, "sites": [["K", "8a", 0, 0, 0], ["Bi", "8b", 0.25, 0.25, 0.25], ["F", "48e", 0.1014, 0.14, 0.3093]], "relaxed_in": "r²SCAN", "starting_structure": "a calculated one from the Materials Project"}, "ground_state": {"method": "r²SCAN", "program": "our DFT code", "energy_above_hull_meV_per_atom": 0, "magnetic_order": "none"}, "notes_on_the_results": {"notes": ["There are imaginary modes at 3 of the 3 wavevectors that were calculated. The lowest calculated mode is 27i cm⁻¹ at Γ. It has 42% of its kinetic energy on K, 36% on Bi and 22% on F. K moves furthest. So the crystal would distort at 0 K, unless zero-point motion prevents it. Heat can make such a structure stable, which harmonic phonons can't show.", "The sums over the modes don't count as values, since they need every mode to be real. With every imaginary mode, which is 1.2% of all, taken as a real one of the same size, the sums over the zone give a mean frequency of 236 cm⁻¹, a zero-point energy of 43.9 meV per atom, and at 298 K an entropy of 33.5 and a heat capacity of 21.5 J/(K·mol of atoms). The lowest gap in the spectrum runs from 91 to 117 cm⁻¹."]}, "run_times": {"this_property": ["Our DFT code, r²SCAN single point (32 atoms, 32 k-points): 22 s on 4 vCPUs (AMD EPYC).", "Our DFT code, r²SCAN single point, 40 runs: from 12 s (32 atoms, 32 k-points) to 46 s (64 atoms, 16 k-points) on 16 vCPUs (AMD EPYC), summing to 19 min.", "Our DFT code, r²SCAN DFPT permittivity and Born charges with their ground state (32 atoms, 3×3×3 k-mesh, further k-points of its own for the field's response): 19 s on 16 vCPUs (AMD EPYC).", "phonopy, phonon spectrum and thermal properties from given force constants (32 atoms): 8 s on 4 vCPUs (Intel Xeon).", "phonopy, phonon density of states from given force constants (32 atoms): 2 s on 4 vCPUs (Intel Xeon).", "phonopy, phonon dispersion from given force constants (32 atoms): 2 s on 4 vCPUs (Intel Xeon).", "Together these used 5.1 vCPU-hours."]}}